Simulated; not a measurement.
{"formula": "Mg3Cd", "space_group": "P6_3/mmc", "property": "optical response and colour of a metal", "method": {"name": "r²SCAN", "program": "dft", "known_error": "In our tests on 21 metals, its reflectance near 633 nm missed the measured one by 4 percentage points in the median, but by 19 to 28 in copper, TiN and AuAl₂, and in an earlier test by 38 in VN."}, "notes": ["The spectrum is that of independent particles, without local fields or spin–orbit coupling. The free electrons' damping isn't calculated, but taken as 0.1 eV. The transitions between bands are smeared by 0.1 eV, and their lifetimes, which would smooth peaks and dips, are left out.", "A reflectance is a flat surface's at normal incidence, and the colour is that of its mirror reflection in daylight. They and ε are means over polarisations. The film is free-standing and has that mean ε, and the sunlight is AM1.5G. The sphere is far smaller than the wavelength, and a value for a range is a mean over photon energy. The dip is the lowest clear local minimum from 390 to 750 nm, and its place is only rough.", "The lowest plasmon is taken as the first energy at which ε₁ rises through zero with an ε₂ under 2, or under 5 if that zero is sharp. The strongest peak of energy loss can lie far higher. Over 8 eV ε₁ often grazes zero, so the plasmon can be many eV wide, and another zero could have counted. Its energy hasn't been tested against measurement."], "values": {"unscreened_plasma_energy_of_free_electrons_eV": 6.1, "least_unscreened_plasma_energy_over_polarisations_eV": 5.9, "polarisation_of_plasmon_and_onset": "none, as they are those of the mean ε", "lowest_plasmon_eV": 10.42, "interband_onset_eV": null, "reflectance_percent": {"450 nm": 87, "550 nm": 86, "633 nm": 84, "650 nm": 84}, "permittivity_at_633_nm": {"ε1": -33, "ε2": 21}, "dip_in_reflectance": {"wavelength_nm": 700, "reflectance_percent": 82}, "interband_ε2": {"0.5 eV": 63, "0.75 eV": 73, "1 eV": 144, "1.25 eV": 58, "1.5 eV": 29, "2 eV": 19, "3 eV": 4.2, "5 eV": 0.67}, "plasmonic_quality_−ε1/ε2_at_633_nm": 1.6, "colour_CIELAB": {"L*": 94, "a*": -1, "b*": -1, "C*": 1}, "sunlight_absorbed_by_an_opaque_piece_percent": 15, "daylight_through_a_10_nm_film_percent": 17, "width_of_hyperbolic_range_eV": 0.0, "absorption_of_a_small_sphere_in_water_um2_per_um3": {"400 to 700 nm": 5.5, "700 to 1350 nm": 1.5}, "mean_interband_ε2_from_800_to_2500_nm": 77}, "structure": {"cell": {"a": 6.295, "c": 4.978}, "sites": [["Mg", "6h", 0.8314, 0.6628, 0.25], ["Cd", "2c", "1/3", "2/3", 0.25]], "relaxed_in": "r²SCAN", "starting_structure": "a calculated one from the Materials Project"}, "ground_state": {"method": "r²SCAN", "program": "dft", "energy_above_hull_meV_per_atom": 0, "magnetic_order": "none"}, "notes_on_the_results": {"notes": ["The free electrons' plasma energy is 6.10 eV (6.2 across c and 5.9 along c). The mean ε₁ first rises through zero at 0.77 eV, but with an ε₂ of 85 that is too damped to count as a plasmon. The lowest zero that is sharp, or has little loss, is the plasmon at 10.42 eV.", "Up to 8 eV, the mean ε₂ of the transitions between bands has a local peak of 144 at 1.0 eV. It is already over 1 at 0.3 eV, the lowest energy that is looked at, so no onset is given. But it falls under 1 higher up. Counting only energies below 5 eV, it stays there longest from 4.48 eV, and that stretch lasts up to 19 eV, as far as is looked. A clear window, in which it stays under 1 just above the plasmon, is looked for only where the plasmon lies under 5 eV.", "The absorption of a small sphere of it in water has no strong, clear peak between 0.5 and 5 eV, but rises to 260 μm² per μm³ by 5 eV. The sphere's plasmon needs ε₁ near −3.5 and a small ε₂.", "From 0.74 eV to 0.95 eV, ε₁ is negative for one polarisation and positive for another. But to count as hyperbolic it has to be larger in size than ε₂ in both, and no such range is 0.05 eV wide. Within that stretch it comes nearest at 0.79 eV, where ε is 16 + 82i across c and −20 + 96i along c."]}, "run_times": {"this_property": ["r²SCAN single point with independent-particle optics (8 atoms, 441 k-points, 49 empty bands): 12 min on 4 vCPUs (AMD EPYC)."]}}